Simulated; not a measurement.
{"formula": "NaBaNpBr6", "space_group": "P-31c", "property": "effective masses", "method": {"name": "r²SCAN+rVV10 without spin–orbit coupling or phonons, as the bare bands' conductivity masses, averaged over each edge's carriers at 300 K", "program": "The DFT code and BoltzTraP2 26.3.1"}, "notes": ["A carrier's mass is the harmonic mean over directions.", "The distance to the next band is the least at one k-point, among the states within 0.1 eV of the edge.", "The masses are averaged over magnetic domains.", "A density-of-states mass is that of one band with both spins which would hold as many carriers.", "The moments are held in their order, which a real crystal may have lost at 300 K. Another order, even of nearly the same energy, can halve or double a heavy mass.", "Values are capped at 50 mₑ. A heavier mass is only rough, and the interpolation's noise can make it far too light.", "In reality an actinide's 5f bands are much changed by spin–orbit coupling and by correlation, which are left out, so the figures for any edge that is made of them are only a rough guide.", "The remaining notes are on the crystal's structure and ground state.", "A partly filled 5f shell has several states in r²SCAN, and a calculation can end in one that is up to 0.1 eV per atom above the lowest, with another gap and another ranking of the magnetic orders.", "The ground state's moments on neptunium are the spins alone, without the orbital moments that spin–orbit coupling brings. The real moments on neptunium, and their order, may be quite different, or they may vanish.", "r²SCAN puts the filled 5f levels of neptunium too high and the empty ones too low, so the real gap may be much wider than r²SCAN's, as it was by 1.5 to 2 eV in our tests of three dioxides.", "With spin–orbit coupling a gap in r²SCAN+rVV10 is usually too narrow, so it needn't be nearer the real one than the gap without.", "r²SCAN+rVV10 can choose the wrong magnetic order, or give one to a crystal that really has none."], "caution": "Some of these results are doubtful; see the notes after them.", "structure": {"cell": {"a": 7.46, "c": 13.649}, "sites": [["Na", "2c", "1/3", "2/3", 0.25], ["Ba", "2b", 0, 0, 0], ["Np", "2d", "2/3", "1/3", 0.25], ["Br", "12i", 0.0023, 0.3606, 0.6293]], "relaxed_in": "r²SCAN+rVV10", "starting_structure": "a calculated one from the Alexandria database"}, "values": {"electron_mass_mₑ": "over 50", "electron_masses_by_direction_mₑ": {"in the ab plane": "over 50", "along c": "over 50"}, "electron_density_of_states_mass_mₑ": 17, "effective_density_of_conduction_states_at_300_K_per_cm3": 1.8e+21, "conduction_bottom_at": "M", "distance_to_the_next_conduction_band_of_its_spin_eV": 0.0, "distance_to_the_conduction_bottom_of_the_other_spin_eV": 0.79, "hole_mass_mₑ": "over 50", "hole_masses_by_direction_mₑ": {"in the ab plane": "over 50", "along c": "over 50"}, "hole_density_of_states_mass_mₑ": 9.7, "effective_density_of_valence_states_at_300_K_per_cm3": 7.6e+20, "valence_top_at": "Γ", "distance_to_the_next_valence_band_of_its_spin_eV": 0.0, "distance_to_the_valence_top_of_the_other_spin_eV": 2.1}, "ground_state": {"method": "r²SCAN+rVV10", "program": "dft", "energy_above_hull_meV_per_atom": 78, "magnetic_order": "ferromagnetic", "kind_of_order_is_decided_in_this_method": false}, "notes_on_the_results": {"notes": ["Electrons, whose edge lies at M: 170 mₑ in the ab plane and 430 along c, with a harmonic mean of 220. Their density-of-states mass, that of one band with both spins which would hold as many carriers as all their valleys do, is 17.5 mₑ. At the edge's own wavevector, the next band of its spin lies 0.01 eV higher. Among the states within 0.1 eV of the edge, that vertical distance falls to zero. The other spin's edge lies about 0.79 eV higher.", "Holes, whose edge lies at Γ: 85 mₑ in the ab plane and 82 along c, with a harmonic mean of 84. Their density-of-states mass, that of one band with both spins which would hold as many carriers as all their valleys do, is 9.75 mₑ. At the edge's own wavevector, the next band of its spin lies 0.05 eV lower. Among the states within 0.1 eV of the edge, that vertical distance falls to zero. The other spin's edge lies about 2.10 eV lower.", "The gap of these bands, 1.91 eV, is well under HSE06's, 3.76, so their edges may be other states than the real ones, or have other shapes.", "A check of the slopes at some points suggests that the interpolation makes the electrons about 10% too heavy.", "A check of the slopes at some points suggests that the interpolation makes the holes about 8% too heavy.", "The remaining notes are on the crystal's structure and ground state.", "The magnetic order is undecided, since the lowest states are too close to rank with confidence. The spins lie 7.4 Å or more apart and hardly couple, so they would be paramagnetic at all but the lowest temperatures.", "A distortion to a lower symmetry strains the crystal by up to 0.8% and shifts atoms by up to 0.03 Å, which is averaged out in the structure that is given."], "on_the_method": {"known_error": "We have no test on magnets or on bands as narrow as its electrons' and holes', whose masses depend strongly on the functional, and whose real carriers often hop as small polarons."}}, "run_times": {"this_property": ["r²SCAN+rVV10 single point with band energies, 5 runs (18 atoms, 60 k-points, spin-polarised): from 2.0 min (bands at 1 k-point) to 9.8 min (bands at 320 k-points) on 16 vCPUs (Intel Xeon), summing to 26 min.", "BoltzTraP2, band interpolation and Boltzmann transport (18 atoms, 14 bands, 37 irreducible k-points): 3 s on 4 vCPUs (AMD EPYC).", "Together these used 7.0 vCPU-hours."]}}